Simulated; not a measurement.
{"material": "amorphous SiO₂/largely crystalline HfO₂ with an oxide layer of 50% Dy and 50% Zr, at 3.6×10¹⁴ cations/cm²", "family": "thinner and thicker dipole layers between amorphous silica and largely crystalline hafnia", "design": {"dopant": "Dy", "codopant": "Zr", "share": 50, "cations": 4}, "added_cations_1e14_per_cm2": {"Dy": 1.81, "Zr": 1.81}, "method": "Learned potentials made this structure. NEP89 quenched the two films, and PET-MAD relaxed them, and then, with every mass set to 25 u, melted the middle of the stack at 5000 K, held it at 3200 K for 4.5 ps, cooled it to 1400 K in 9 ps and then to 100 K, and relaxed it. r²SCAN in our DFT code at 500 eV (PAW, Γ point, dipole correction) then relaxed it for up to 12 steps, towards 0.12 eV/Å. Atoms tagged 0 stayed where the potentials put them, and those tagged 2 moved as one body. The undoped stacks' and crystalline oxides' values were calculated beforehand in our DFT code, with the same PAW files. A threshold shift is the vacuum step of a blank, which is the same stack with a layer of HfO₂, less this stack's. The learned potential is poor for open 4f shells, so it melted Y in place of Dy, and only the DFT relaxation tells the two apart. There Dy is trivalent, with its 4f electrons held in the core, so their levels are left out of the gap. The blank's layer has as many cations as this one. What HSE06 adds to the blank is taken from a blank with eight. No cell was tested for whether bonds still join the silica to the hafnia.", "check_against_measurements": "At this dose the method failed its check. With La, Al and Y, mean shifts from the blank were 0.165 V off, where predicting no shift gives 0.166, though the three came out in the measured order. From the stack with no layer, which wasn't the check's zero, they were 0.05 V off. The measured values were interpolated or scaled from other doses, and the other elements and quantities are unchecked at this one. Measured with Dy alone, in other stacks: about −0.25 V from a 1 nm cap, of which an unknown share reached the interface (Van Elshocht et al., Journal of Vacuum Science and Technology B 27, 209, 2009). No measured shift was compared for Zr.", "limits": "There is no silicon channel, gate metal or fixed charge, and the layer was put at the interface by hand. The potentials have no explicit long-range electrostatics. PET-MAD's energies favour large dipoles more than r²SCAN's do, so it probably exaggerates differences between layers. The slab's free faces can set its gap. The melt's height is fixed by an assumed volume for each oxide, which the added thickness mostly repeats.", "note": "This is one small glass. Its step scatters from glass to glass by 0.6 to 1.2 V, depending on the layer, so only the mean of many is a prediction. A state's shares are as our DFT code divides it among the atoms, and another division would give other shares.", "caution": "Some of these results are doubtful; see the notes after them.", "zero_of_the_shifts": "The blank only adds HfO₂ to HfO₂, which should shift nothing, yet its vacuum step lies 0.21 ± 0.05 V from that of the stack with no layer, for an unknown cause. So the zero of these shifts is unsure by about that much, and those from the blank were mostly more negative than the measured ones. This layer's mean shift is negative from the blank and positive from the stack with no layer, so the calculation doesn't show which way it moves a threshold.", "threshold_shift_of_all_cells_V": {"mean": -0.064, "standard_error": 0.065, "cells": 128, "mean_from_the_stack_with_no_layer": 0.15}, "r2SCAN": {"vacuum_step_hafnia_less_silica_eV": -1.456, "slab_gap_eV": 4.241, "highest_filled_state_shares": {"O": 0.94, "Si": 0.0, "Hf": 0.03, "Zr": 0.02, "Dy": 0.0}, "lowest_empty_state_shares": {"O": 0.41, "Si": 0.0, "Hf": 0.59, "Zr": 0.0, "Dy": 0.0}, "threshold_shift_V": -0.006, "largest_force_left_eV_per_angstrom": 0.079, "dopants": {"Dy": {"effective_coordination_number": 4.58, "oxygen_bond_angstrom": 2.241, "share_of_its_oxygens_on_Si": 0.73, "share_of_its_oxygens_on_Hf": 0.36}, "Zr": {"effective_coordination_number": 5.32, "oxygen_bond_angstrom": 2.098, "share_of_its_oxygens_on_Si": 0.3, "share_of_its_oxygens_on_Hf": 0.6}}, "Si_O_Si_bridges": 41, "oxygens_on_one_Si": 14, "O_O_bonds": 0}, "structure_from_the_learned_potentials": {"cell_angstrom": [10.5, 10.5, 28.0], "elements": "O Si O Si O O Si Si O Si O Si O O O O Si O O O O Si Si O O O Si O O O O O Si O O O O Si O O O O Si O O Si Si Si O O O Si O O Si O O O O O O Si Si O O O O O Si Si Si Si O O O O O Hf O Hf O Hf O O O O Hf O O O Hf O O O Hf Hf O O O O O Hf O O O Hf O O O O O Hf Hf Hf Hf Hf Hf O O Hf O O O O Hf Hf O Hf O O Hf O Hf O O O O Hf Hf Hf O O O O O O O Zr Dy O O O Zr O Dy", "tags": "11000111100000111010100001100110101010001001010000001100100111111111110012121112111122121221121111122122122212211212212221221212222211112212121111111111111", "positions_angstrom": [[3.838, 7.968, 12.997], [7.154, 3.633, 11.048], [5.775, 4.204, 5.658], [0.482, 7.724, 6.301], [7.397, 4.171, 7.668], [3.209, 3.341, 9.877], [5.575, 10.357, 10.742], [2.497, 8.882, 12.651], [6.154, 3.622, 12.355], [7.151, 4.893, 6.221], [1.87, 5.605, 8.536], [2.647, 4.184, 8.547], [4.549, 8.046, 6.559], [10.038, 4.964, 7.533], [6.858, 2.705, 9.74], [7.075, 5.15, 10.417], [6.389, 6.532, 9.956], [0.224, 9.252, 5.757], [7.543, 7.69, 9.871], [6.677, 8.81, 7.672], [4.919, 1.331, 10.799], [1.114, 0.074, 6.209], [10.056, 5.0, 5.901], [2.691, 8.866, 8.462], [0.391, 0.531, 7.578], [10.379, 5.147, 12.786], [3.39, 1.893, 10.622], [0.072, 7.45, 7.877], [1.223, 1.496, 5.428], [10.427, 5.947, 10.139], [0.133, 1.568, 12.403], [8.544, 4.627, 5.397], [2.916, 9.561, 9.869], [0.797, 4.043, 5.421], [3.038, 2.407, 12.13], [3.434, 2.932, 5.712], [6.944, 10.304, 9.898], [5.918, 7.465, 7.19], [4.088, 4.281, 7.811], [10.306, 6.548, 5.419], [2.21, 5.346, 11.636], [8.363, 1.619, 7.763], [0.286, 5.98, 8.557], [0.496, 3.53, 10.713], [2.669, 10.062, 6.263], [7.42, 6.918, 14.675], [9.507, 0.617, 8.385], [7.537, 9.067, 9.018], [5.611, 6.534, 8.482], [2.092, 7.518, 6.249], [8.942, 9.605, 8.49], [4.738, 3.371, 6.615], [8.581, 3.043, 11.559], [9.813, 1.272, 9.866], [7.131, 2.637, 8.152], [1.788, 3.089, 7.675], [1.209, 8.489, 13.51], [5.706, 2.26, 7.385], [6.842, 6.506, 6.253], [5.432, 10.1, 18.95], [4.523, 9.418, 9.968], [9.989, 2.317, 11.108], [5.375, 8.023, 12.461], [5.389, 6.941, 11.204], [4.724, 4.013, 14.631], [2.182, 8.741, 11.042], [5.813, 9.56, 12.136], [2.548, 0.67, 9.958], [3.547, 3.339, 15.552], [0.635, 5.057, 11.373], [1.808, 2.898, 6.037], [3.081, 8.616, 6.897], [1.396, 0.465, 15.163], [1.923, 9.041, 22.599], [8.965, 7.406, 14.73], [5.424, 9.039, 22.595], [1.916, 4.75, 18.976], [1.888, 6.009, 17.207], [2.856, 10.439, 12.877], [3.674, 2.641, 22.161], [7.054, 9.909, 16.848], [3.694, 8.63, 18.502], [0.509, 9.369, 16.955], [3.467, 4.403, 16.861], [3.676, 4.111, 20.77], [7.176, 4.11, 20.779], [5.511, 0.757, 17.125], [1.932, 6.598, 22.544], [3.711, 9.987, 17.043], [0.173, 4.114, 20.782], [7.173, 2.637, 22.166], [0.812, 6.814, 15.769], [7.541, 1.744, 17.759], [8.923, 6.597, 22.55], [3.592, 3.362, 18.767], [0.206, 3.311, 18.383], [6.648, 7.052, 16.08], [6.442, 7.506, 13.538], [8.974, 10.009, 19.044], [1.927, 3.79, 22.591], [7.178, 1.384, 20.58], [5.414, 6.055, 17.237], [3.682, 6.639, 20.585], [0.166, 1.388, 20.584], [2.3, 3.289, 14.504], [5.426, 5.228, 21.067], [0.171, 9.359, 20.785], [7.177, 6.637, 20.588], [8.76, 2.963, 15.06], [3.672, 9.359, 20.778], [8.922, 3.788, 22.599], [0.023, 8.717, 15.067], [1.818, 0.555, 17.113], [3.675, 7.89, 22.172], [0.023, 8.599, 18.739], [0.173, 7.892, 22.179], [8.924, 5.229, 21.075], [1.944, 10.026, 18.978], [5.425, 1.345, 22.531], [7.174, 7.889, 22.175], [3.673, 1.384, 20.579], [2.055, 2.218, 18.355], [7.176, 9.356, 20.781], [5.425, 6.595, 22.545], [1.746, 1.458, 13.507], [0.172, 2.641, 22.169], [6.478, 1.624, 15.415], [5.425, 10.473, 21.062], [0.176, 6.64, 20.593], [8.922, 9.04, 22.603], [1.922, 10.476, 21.068], [5.421, 3.787, 22.592], [7.327, 8.849, 18.473], [6.599, 4.298, 16.729], [10.342, 1.664, 17.253], [1.795, 7.502, 18.545], [1.922, 1.349, 22.536], [8.922, 10.477, 21.069], [7.04, 3.434, 18.528], [1.927, 5.23, 21.069], [5.597, 7.61, 18.512], [8.92, 1.346, 22.542], [8.912, 4.127, 18.904], [5.338, 4.841, 18.954], [0.465, 4.463, 16.824], [5.211, 2.298, 18.452], [7.675, 5.33, 14.365], [6.822, 3.47, 14.663], [3.845, 4.38, 12.51], [9.211, 10.198, 14.946], [3.762, 1.888, 16.232], [8.909, 7.608, 18.217], [8.611, 1.158, 16.078], [3.677, 7.02, 16.971], [9.928, 5.15, 14.822]]}, "structure_after_r2SCAN": {"cell_angstrom": [10.5, 10.5, 28.0], "elements": "O Si O Si O O Si Si O Si O Si O O O O Si O O O O Si Si O O O Si O O O O O Si O O O O Si O O O O Si O O Si Si Si O O O Si O O Si O O O O O O Si Si O O O O O Si Si Si Si O O O O O Hf O Hf O Hf O O O O Hf O O O Hf O O O Hf Hf O O O O O Hf O O O Hf O O O O O Hf Hf Hf Hf Hf Hf O O Hf O O O O Hf Hf O Hf O O Hf O Hf O O O O Hf Hf Hf O O O O O O O Zr Dy O O O Zr O Dy", "tags": "11000111100000111010100001100110101010001001010000001100100111111111110012121112111122121221121111122122122212211212212221221212222211112212121111111111111", "positions_angstrom": [[3.554, 7.937, 12.774], [7.098, 3.633, 11.01], [5.775, 4.204, 5.658], [0.482, 7.724, 6.301], [7.397, 4.171, 7.668], [3.222, 3.414, 9.937], [5.518, 10.333, 10.767], [2.224, 8.885, 12.507], [6.034, 3.617, 12.255], [7.151, 4.893, 6.221], [1.87, 5.605, 8.536], [2.647, 4.184, 8.547], [4.549, 8.046, 6.559], [10.038, 4.964, 7.533], [6.793, 2.699, 9.718], [7.052, 5.154, 10.402], [6.369, 6.539, 9.957], [0.224, 9.252, 5.757], [7.513, 7.699, 9.89], [6.677, 8.81, 7.672], [4.878, 1.318, 10.851], [1.114, 0.074, 6.209], [10.056, 5.0, 5.901], [2.691, 8.866, 8.462], [0.391, 0.531, 7.578], [10.053, 5.166, 12.64], [3.36, 1.908, 10.67], [0.072, 7.45, 7.877], [1.223, 1.496, 5.428], [10.302, 5.966, 10.082], [0.03, 1.555, 12.351], [8.544, 4.627, 5.397], [2.83, 9.625, 9.837], [0.797, 4.043, 5.421], [2.951, 2.446, 12.147], [3.434, 2.932, 5.712], [6.878, 10.276, 9.902], [5.918, 7.465, 7.19], [4.088, 4.281, 7.811], [10.306, 6.548, 5.419], [1.983, 5.438, 11.617], [8.363, 1.619, 7.763], [0.286, 5.98, 8.557], [0.402, 3.546, 10.662], [2.669, 10.062, 6.263], [7.023, 6.891, 14.694], [9.507, 0.617, 8.385], [7.537, 9.067, 9.018], [5.611, 6.534, 8.482], [2.092, 7.518, 6.249], [8.942, 9.605, 8.49], [4.738, 3.371, 6.615], [8.504, 3.026, 11.521], [9.788, 1.261, 9.855], [7.131, 2.637, 8.152], [1.788, 3.089, 7.675], [0.905, 8.442, 13.28], [5.706, 2.26, 7.385], [6.842, 6.506, 6.253], [4.862, 9.996, 18.615], [4.419, 9.41, 10.046], [9.914, 2.323, 11.074], [5.126, 8.008, 12.405], [5.301, 6.883, 11.179], [4.218, 4.081, 14.312], [1.928, 8.84, 10.898], [5.736, 9.497, 12.145], [2.532, 0.75, 9.893], [3.076, 3.359, 15.253], [0.44, 5.079, 11.327], [1.808, 2.898, 6.037], [3.081, 8.616, 6.897], [0.906, 0.233, 14.919], [1.325, 8.92, 22.296], [8.545, 7.399, 14.59], [4.825, 8.918, 22.292], [1.35, 4.643, 18.688], [1.386, 5.948, 16.924], [2.681, 10.402, 12.816], [3.076, 2.521, 21.858], [6.485, 9.806, 16.488], [3.142, 8.571, 18.198], [-0.143, 9.274, 16.718], [3.001, 4.343, 16.611], [3.078, 3.99, 20.467], [6.577, 3.989, 20.476], [4.944, 0.676, 16.769], [1.334, 6.477, 22.24], [3.104, 9.943, 16.758], [-0.425, 3.993, 20.479], [6.574, 2.516, 21.862], [0.377, 6.781, 15.487], [6.952, 1.614, 17.465], [8.324, 6.476, 22.247], [3.024, 3.266, 18.488], [-0.351, 3.238, 18.081], [6.332, 7.015, 16.16], [5.944, 7.452, 13.652], [8.354, 9.845, 18.73], [1.329, 3.669, 22.288], [6.579, 1.264, 20.276], [4.865, 5.955, 17.021], [3.083, 6.518, 20.282], [-0.433, 1.267, 20.281], [1.692, 3.299, 14.429], [4.828, 5.108, 20.764], [-0.427, 9.239, 20.482], [6.578, 6.517, 20.285], [8.262, 2.884, 14.833], [3.074, 9.238, 20.475], [8.323, 3.668, 22.296], [-0.378, 8.736, 14.767], [1.144, 0.426, 16.894], [3.076, 7.77, 21.868], [-0.594, 8.433, 18.483], [-0.425, 7.772, 21.875], [8.325, 5.109, 20.772], [1.352, 9.927, 18.703], [4.826, 1.225, 22.228], [6.575, 7.769, 21.872], [3.074, 1.264, 20.276], [1.508, 2.136, 17.997], [6.577, 9.236, 20.477], [4.826, 6.474, 22.241], [1.586, 1.429, 13.487], [-0.426, 2.521, 21.866], [5.998, 1.547, 15.097], [4.826, 10.352, 20.759], [-0.423, 6.519, 20.29], [8.323, 8.92, 22.3], [1.324, 10.356, 20.764], [4.822, 3.666, 22.288], [6.736, 8.675, 18.081], [6.015, 4.192, 16.487], [9.773, 1.578, 16.967], [1.234, 7.417, 18.249], [1.323, 1.229, 22.232], [8.323, 10.356, 20.765], [6.466, 3.285, 18.252], [1.328, 5.109, 20.766], [4.982, 7.498, 18.322], [8.321, 1.226, 22.239], [8.333, 3.992, 18.609], [4.758, 4.73, 18.681], [-0.084, 4.431, 16.578], [4.608, 2.189, 18.115], [7.242, 5.317, 14.336], [6.375, 3.424, 14.453], [3.754, 4.532, 12.153], [8.735, 10.15, 14.589], [3.358, 1.839, 15.727], [8.34, 7.422, 17.977], [8.043, 1.03, 15.762], [3.17, 6.964, 16.677], [9.493, 5.124, 14.629]]}, "notes_on_the_results": {"known_limit": "Where our DFT code holds a lanthanide's 4f shell in the core, it uses pslibrary's PAW files with an added f projector. That projector was set by agreement with VASP, so a repeat in VASP isn't wholly independent. "}, "run_times": ["melt and quench of 2 cells with the learned potential PET-MAD, 64 runs (155 atoms): 1,913 to 5,503 s each on 4 vCPUs (AMD EPYC, Intel Xeon).", "r²SCAN relaxation in our DFT code, 128 runs (155 atoms): 96 to 713 s each on 16 vCPUs (AMD EPYC, Intel Xeon).", "HSE06 single point in our DFT code, 4 runs (155 atoms): 552 to 812 s each on 16 vCPUs (AMD EPYC)."]}